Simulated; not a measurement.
{"formula": "CoCrF5", "space_group": "Immm", "property": "relaxed structure and formation energy", "method": {"name": "r²SCAN+U (U = 2.3 eV on Co and 1 eV on Cr)", "program": "dft", "known_error": "On oxides and halides with a U in our tests, it missed measured formation enthalpies by 0.03 eV per atom and volumes by 1% on average. Its competing phases and elements may have used any of our builds. Put on one zero, their energies agreed within 0.13 meV per atom in nine of ten, but about one magnetic run in fifty ended in another state."}, "notes": ["A learned potential took the relaxation's first steps, and DFT finished it. No distortion of lower symmetry was looked for, except any that an order of spins or orbitals brings, so the crystal may be unstable against one.", "The hull is built from a list of measured and predicted phases of these elements, in the same method. Most of those were relaxed by a learned potential and then loosely by DFT, which in a few left the potential's cell as it was.", "The energies of the metals with a U, and of O₂, F₂ and Cl₂, each have a shift that is fitted to measured formation enthalpies.", "In our tests on fluorides of Cr and Co, the method favoured the metal's higher valence by about 0.2 eV per metal atom, which bears on the energy above the hull.", "A label such as F1 counts that element's sites, in the structure's order.", "The formation energy is relative to Co's fitted energy, Cr's fitted energy and F₂'s fitted energy.", "Its gap is called direct or indirect in the zone of the magnetic cell, which is twice as large as the crystal's primitive cell and folds its bands.", "In our tests on five chlorides and bromides, the gap in r²SCAN with a U was up to 1.5 eV too narrow. We have tested no fluoride, whose gap may be several eV too narrow.", "r²SCAN+U can choose the wrong magnetic order, or give one to a crystal that really has none."], "caution": "Some of these results are doubtful; see the notes after them.", "values": {"formation_energy_eV_per_atom": -2.684, "energy_above_hull_meV_per_atom": 68, "band_gap_eV": 3.54, "gap_is_direct": false, "least_direct_gap_eV": 3.56, "density_g_per_cm3": 3.85, "volume_Å3_per_atom": 12.69, "magnetic_order": "antiferromagnetic", "kind_of_order_is_decided_in_this_method": true, "net_moment_μB_per_formula_unit": 0.0, "dimensions_of_bonding": 3, "is_polar": false, "nearest_neighbours_Å": {"Cr–F": 1.85, "Co–F": 1.92}, "neighbours": {"Co": "6 F (2 at 1.92 and 4 at 2.22 Å, the nearest two 180° apart)", "Cr": "6 F (2 at 1.85, 2 at 1.90 and 2 at 1.92 Å) [CrF₆ octahedron]", "F1": "2 Cr at 1.85 Å (180° apart)", "F2": "1 Cr at 1.92 Å and 2 Co at 2.22 Å", "F3": "1 Cr at 1.90 Å and 1 Co at 1.92 Å (Cr–F–Co 180°)"}, "shortest_distances_of_other_pairs_Å": {"Co–Cr": 3.64, "Co–Co": 3.71, "Cr–Cr": 3.71}, "lowest_mixture_of_other_formulas": [{"formula": "CrF3", "space_group": "R-3c", "share_of_atoms": 0.571, "formation_energy_eV_per_atom": -3.044, "structure_is_from": "the Materials Project"}, {"formula": "CoF2", "space_group": "P4_2/mnm", "share_of_atoms": 0.429, "formation_energy_eV_per_atom": -2.363, "structure_is_from": "the Materials Project"}], "energy_above_that_mixture_meV_per_atom": 68}, "structure": {"cell": {"a": 3.707, "b": 6.271, "c": 7.643}, "sites": [["Co", "2a", 0, 0, 0], ["Cr", "2c", 0.5, 0.5, 0], ["F", "2d", 0.5, 0, 0.5], ["F", "4h", 0, 0.306, 0.5], ["F", "4i", 0, 0, 0.2513]], "relaxed_in": "r²SCAN+U (U = 2.3 eV on Co and 1 eV on Cr)", "before_relaxation": {"source": "a calculated one from the Alexandria database", "space_group": "Immm", "cell": {"a": 3.787, "b": 6.419, "c": 7.727}, "sites": [["Co", "2a", 0, 0, 0], ["Cr", "2c", 0.5, 0.5, 0], ["F", "2d", 0.5, 0, 0.5], ["F", "4h", 0, 0.3048, 0.5], ["F", "4i", 0, 0, 0.2493]]}}, "notes_on_the_results": {"notes": ["Through its 6 F, Co shares edges with 2 Co, and corners with 6 Cr. Through its 6 F, Cr shares corners with 6 Co and 2 Cr (Cr–F–Cr 180°).", "Another structure of this formula, one built by analogy in space group C2/c, lies 7 meV per atom below the crystal. That structure has a formation energy of −2.691 eV per atom and 12.3 Å³ per atom, and is listed with 14 atoms in its primitive cell. On its own mesh of k-points, that structure's gap is 3.3 eV in r²SCAN+U (a full calculation may find another magnetic order, and a gap that differs by about 1 eV).", "Occupations of the d shells' natural orbitals, out of 1 for each spin, with U = 2.3 eV on Co and 1 eV on Cr: Co, majority 1.00 × 4, 0.98 and minority 1.00, 0.99, 0.09, 0.05, 0.04; Cr, majority 0.97 × 3, 0.24, 0.23 and minority 0.19 × 2, 0.10, 0.09 × 2.", "The electrons with a U may settle in several states, and this is the lowest that a search found in this cell."]}, "run_times": {"relaxation_and_ground_state": ["The learned potential PET-OMat, first guess at the structure, which DFT may not use (7 atoms): 9 s on 4 vCPUs (Intel Xeon).", "r²SCAN+U single point, 19 runs (spin-polarised): from 7 s (7 atoms, 96 k-points, light settings) to 21 s (28 atoms, 36 k-points, light settings) on 4 vCPUs (AMD EPYC), summing to 3.5 min.", "r²SCAN+U single point (14 atoms, 250 k-points, spin-polarised): 12 s on 16 vCPUs (AMD EPYC).", "r²SCAN+U search for the lowest filling of the orbitals, 2 runs (spin-polarised, light settings): 10 s (14 atoms, 18 k-points) and 1.9 min (7 atoms, 32 k-points) on 4 vCPUs (AMD EPYC).", "r²SCAN+U relaxation (7 atoms, 96 k-points, spin-polarised, 6 steps): 15 s on 4 vCPUs (AMD EPYC).", "r²SCAN+U relaxation (14 atoms, 250 k-points, spin-polarised, 5 steps): 23 s on 16 vCPUs (AMD EPYC).", "r²SCAN+U single point (7 atoms, 96 k-points, light settings): 6 s on 4 vCPUs (AMD EPYC).", "r²SCAN+U single point with band energies, 2 runs (14 atoms, 250 k-points, spin-polarised): 14 s (bands at 10 k-points) and 23 s (bands at 89 k-points) on 16 vCPUs (AMD EPYC).", "Together these used 44 vCPU-minutes."]}}